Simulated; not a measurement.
{"material": "amorphous SiO₂/largely crystalline HfO₂ with an oxide layer of 50% Bi and 50% Ge", "family": "dipole layers between amorphous silica and largely crystalline hafnia", "design": {"dopant": "Ge", "codopant": "Bi", "share": 50}, "added_cations_1e14_per_cm2": {"Bi": 3.63, "Ge": 3.63}, "method": "Learned potentials made this structure. NEP89 quenched the two films, and PET-MAD relaxed them, and then, with every mass set to 25 u, melted the middle of the stack at 5000 K, held it at 3200 K for 4.5 ps, cooled it to 1400 K in 9 ps and then to 100 K, and relaxed it. r²SCAN at 500 eV (PAW, Γ point, dipole correction) then relaxed it for up to 12 steps, towards 0.12 eV/Å. Atoms tagged 0 stayed where the potentials put them, and those tagged 2 moved as one body. The undoped stacks' and crystalline oxides' values were calculated beforehand in the DFT code, with the same PAW files. A threshold shift is the vacuum step of a blank, which is the same stack with a layer of HfO₂, less this stack's.", "check_against_measurements": "This method missed its check: for six elements, differences between mean shifts were 0.32 V off, where 0.25 was allowed and predicting no change gives 0.44. That supports a large change's direction, and not its size. The other quantities are unchecked. No measured shift was compared for Bi. No measured shift was compared for Ge.", "limits": "There is no silicon channel, gate metal or fixed charge, and the layer was put at the interface by hand. The potentials have no explicit long-range electrostatics. PET-MAD's energies favour large dipoles more than r²SCAN's do, so it probably exaggerates differences between layers. The slab's free faces can set its gap. The melt's height is fixed by an assumed volume for each oxide, which the added thickness mostly repeats.", "note": "This is one small glass. Its step scatters from glass to glass by 0.6 to 1.2 V, depending on the layer, so only the mean of many is a prediction. A state's shares are as the DFT code divides it among the atoms, and another division would give other shares.", "zero_of_the_shifts": "The blank only adds HfO₂ to HfO₂, which should shift nothing, yet its vacuum step lies 0.26 ± 0.05 V from that of the stack with no layer, for an unknown cause. So the zero of these shifts is unsure by about that much, and those from the blank were mostly more negative than the measured ones.", "threshold_shift_of_all_cells_V": {"mean": -0.493, "standard_error": 0.067, "cells": 128, "mean_from_the_stack_with_no_layer": -0.228}, "r2SCAN": {"vacuum_step_hafnia_less_silica_eV": -0.238, "slab_gap_eV": 3.555, "highest_filled_state_shares": {"O": 0.96, "Si": 0.0, "Hf": 0.04, "Ge": 0.0, "Bi": 0.0}, "lowest_empty_state_shares": {"O": 0.45, "Si": 0.03, "Hf": 0.03, "Ge": 0.04, "Bi": 0.46}, "threshold_shift_V": -0.728, "largest_force_left_eV_per_angstrom": 0.104, "dopants": {"Bi": {"effective_coordination_number": 4.13, "oxygen_bond_angstrom": 2.237, "share_of_its_oxygens_on_Si": 0.44, "share_of_its_oxygens_on_Hf": 0.67}, "Ge": {"effective_coordination_number": 4.14, "oxygen_bond_angstrom": 1.772, "share_of_its_oxygens_on_Si": 0.24, "share_of_its_oxygens_on_Hf": 0.71}}, "Si_O_Si_bridges": 41, "oxygens_on_one_Si": 14, "O_O_bonds": 0}, "HSE06_on_that_structure": {"vacuum_step_hafnia_less_silica_eV": -0.248, "slab_gap_eV": 4.516}, "structure_from_the_learned_potentials": {"cell_angstrom": [10.5, 10.5, 29.0], "elements": "O Si Si Si O O O Si O O O O O O O Si O O Si Si O O Si O O Si O O Si O Si O Si O Si O O O Si O O O O O Si Si O O O Si O O O O Si O O Si O O O O O Si O Si O Si Si Si O O O O Hf O O O Hf Hf O Hf O Hf Hf O O Hf O O O O Hf O O O O Hf Hf O O O Hf O O Hf O O O O Hf O Hf Hf O O Hf Hf Hf O O O O O O O O O Hf O O Hf Hf Hf Hf O O O O Hf O O O O O Ge O O O O O Bi Bi O Ge O Ge Bi O O O O O Ge O Bi", "tags": "0001010110010101001110110111000101111000000100001001010101111010110001011212121111122222121211121222222211212221121212112122121111212212112221111111111111111111111111", "positions_angstrom": [[7.743, 0.365, 5.376], [9.655, 6.299, 7.995], [7.18, 1.645, 6.252], [8.572, 7.206, 10.804], [1.966, 5.513, 5.579], [2.749, 3.821, 9.562], [10.245, 7.582, 7.21], [2.389, 9.498, 10.149], [1.225, 0.046, 10.705], [6.762, 8.245, 5.182], [7.498, 1.3, 7.83], [10.15, 2.332, 10.386], [8.402, 5.485, 7.345], [5.072, 3.437, 10.93], [0.429, 5.288, 7.917], [8.998, 2.43, 11.545], [3.124, 0.401, 6.603], [3.268, 7.054, 7.341], [8.5, 10.138, 10.71], [9.729, 3.076, 14.443], [6.073, 5.562, 11.796], [9.973, 4.476, 5.625], [5.611, 6.826, 10.89], [8.441, 2.376, 15.121], [5.882, 6.712, 7.17], [10.363, 8.373, 16.689], [8.891, 8.72, 11.391], [7.073, 10.085, 9.96], [1.796, 0.036, 7.473], [5.55, 1.588, 6.052], [4.544, 6.226, 7.928], [9.504, 10.487, 9.493], [3.195, 3.532, 8.019], [9.426, 6.822, 9.484], [3.898, 0.751, 11.776], [9.743, 3.035, 12.834], [1.162, 6.412, 13.28], [1.057, 1.199, 8.367], [6.973, 10.341, 8.378], [4.412, 6.795, 5.043], [4.245, 4.676, 7.545], [9.366, 8.758, 5.191], [4.045, 2.17, 8.128], [2.98, 4.849, 11.889], [7.913, 9.271, 5.771], [8.308, 4.665, 5.948], [7.144, 5.593, 5.144], [2.264, 9.379, 8.518], [0.491, 5.985, 18.076], [2.872, 6.86, 5.763], [5.365, 10.351, 8.02], [4.706, 6.468, 9.561], [7.734, 9.245, 7.42], [3.77, 10.334, 10.427], [6.051, 6.814, 5.558], [3.273, 10.235, 12.908], [7.751, 3.126, 5.922], [6.273, 3.959, 11.878], [7.668, 3.329, 11.282], [8.543, 0.858, 11.799], [8.886, 3.958, 19.782], [1.903, 3.441, 7.007], [4.963, 7.921, 11.908], [0.908, 4.65, 6.484], [2.269, 8.071, 10.882], [3.45, 3.567, 11.028], [0.64, 10.018, 6.502], [0.274, 8.526, 6.011], [4.538, 0.976, 7.17], [0.283, 0.955, 9.75], [1.712, 7.989, 5.373], [7.042, 7.309, 10.315], [5.895, 3.86, 20.186], [2.189, 5.761, 22.136], [7.516, 3.72, 18.285], [10.162, 2.266, 21.929], [5.26, 1.509, 15.616], [2.19, 9.262, 22.139], [2.122, 10.419, 18.709], [5.315, 5.785, 19.844], [1.732, 4.719, 15.957], [7.302, 6.534, 16.824], [5.951, 7.633, 20.306], [3.655, 9.26, 23.536], [6.32, 0.517, 22.434], [7.435, 2.268, 22.137], [4.907, 5.766, 21.952], [6.32, 7.515, 22.435], [6.016, 2.237, 18.201], [4.95, 0.514, 23.909], [10.07, 9.735, 15.862], [7.766, 4.017, 23.953], [4.207, 8.796, 16.344], [3.612, 0.32, 20.142], [3.565, 5.713, 19.092], [7.432, 9.267, 22.14], [0.576, 3.395, 17.705], [3.655, 2.26, 23.536], [8.912, 2.265, 23.517], [10.204, 7.516, 23.884], [7.764, 0.518, 23.952], [10.161, 5.765, 21.929], [3.654, 5.76, 23.534], [4.907, 9.266, 21.953], [0.346, 2.146, 15.174], [10.206, 5.506, 19.906], [2.507, 7.51, 23.953], [5.365, 10.036, 17.839], [2.507, 4.011, 23.952], [4.951, 7.512, 23.91], [1.076, 0.511, 22.417], [5.42, 0.993, 12.232], [9.479, 1.04, 16.447], [1.075, 4.01, 22.414], [0.873, 0.722, 20.191], [2.507, 0.51, 23.957], [10.43, 2.341, 19.424], [8.912, 5.764, 23.517], [2.175, 7.063, 18.624], [6.979, 5.707, 18.683], [10.206, 4.012, 23.885], [7.577, 0.265, 16.42], [10.203, 0.515, 23.885], [4.951, 4.014, 23.911], [0.696, 1.035, 17.684], [4.908, 2.267, 21.954], [8.786, 2.0, 18.183], [3.361, 8.651, 18.971], [5.069, 9.418, 19.834], [0.989, 7.137, 20.284], [2.19, 2.259, 22.139], [2.512, 6.268, 14.951], [1.075, 7.512, 22.415], [8.911, 9.265, 23.517], [4.704, 2.036, 19.841], [7.434, 5.766, 22.138], [6.33, 4.453, 16.517], [0.865, 8.715, 17.951], [7.765, 7.515, 23.951], [6.32, 4.016, 22.435], [10.16, 9.265, 21.929], [0.929, 4.038, 20.273], [2.96, 10.328, 16.813], [5.476, 9.416, 14.501], [8.886, 7.726, 17.023], [4.334, 8.878, 13.239], [4.253, 5.311, 14.692], [7.14, 6.145, 14.769], [2.971, 7.214, 16.704], [3.4, 8.058, 14.444], [8.856, 4.859, 17.142], [9.557, 6.697, 13.979], [2.264, 2.337, 16.583], [5.693, 7.598, 16.97], [6.096, 0.911, 17.047], [0.533, 7.213, 15.687], [0.115, 4.826, 16.747], [6.556, 0.853, 14.058], [6.226, 3.635, 13.501], [9.107, 6.164, 11.899], [9.928, 4.669, 14.847], [6.124, 0.584, 20.303], [3.019, 2.123, 11.648], [5.919, 4.828, 14.84], [3.092, 2.124, 18.589], [1.432, 6.135, 11.188]]}, "structure_after_r2SCAN": {"cell_angstrom": [10.5, 10.5, 29.0], "elements": "O Si Si Si O O O Si O O O O O O O Si O O Si Si O O Si O O Si O O Si O Si O Si O Si O O O Si O O O O O Si Si O O O Si O O O O Si O O Si O O O O O Si O Si O Si Si Si O O O O Hf O O O Hf Hf O Hf O Hf Hf O O Hf O O O O Hf O O O O Hf Hf O O O Hf O O Hf O O O O Hf O Hf Hf O O Hf Hf Hf O O O O O O O O O Hf O O Hf Hf Hf Hf O O O O Hf O O O O O Ge O O O O O Bi Bi O Ge O Ge Bi O O O O O Ge O Bi", "tags": "0001010110010101001110110111000101111000000100001001010101111010110001011212121111122222121211121222222211212221121212112122121111212212112221111111111111111111111111", "positions_angstrom": [[7.743, 0.365, 5.376], [9.655, 6.299, 7.995], [7.18, 1.645, 6.252], [8.562, 7.135, 10.809], [1.966, 5.513, 5.579], [2.735, 3.768, 9.564], [10.245, 7.582, 7.21], [2.365, 9.447, 10.155], [1.209, 0.008, 10.7], [6.762, 8.245, 5.182], [7.498, 1.3, 7.83], [10.121, 2.277, 10.344], [8.402, 5.485, 7.345], [5.07, 3.332, 10.875], [0.429, 5.288, 7.917], [8.979, 2.342, 11.508], [3.124, 0.401, 6.603], [3.268, 7.054, 7.341], [8.509, 10.059, 10.687], [9.7, 2.834, 14.417], [6.058, 5.444, 11.776], [9.973, 4.476, 5.625], [5.602, 6.726, 10.894], [8.403, 2.112, 15.062], [5.882, 6.712, 7.17], [10.384, 8.084, 16.656], [8.872, 8.65, 11.384], [7.077, 10.037, 9.945], [1.796, 0.036, 7.473], [5.55, 1.588, 6.052], [4.544, 6.226, 7.928], [9.512, 10.41, 9.466], [3.195, 3.532, 8.019], [9.423, 6.82, 9.475], [3.894, 0.653, 11.806], [9.729, 2.889, 12.809], [1.131, 6.191, 13.24], [1.057, 1.199, 8.367], [6.973, 10.341, 8.378], [4.412, 6.795, 5.043], [4.245, 4.676, 7.545], [9.366, 8.758, 5.191], [4.045, 2.17, 8.128], [3.01, 4.78, 11.872], [7.913, 9.271, 5.771], [8.308, 4.665, 5.948], [7.144, 5.593, 5.144], [2.264, 9.379, 8.518], [0.509, 5.651, 18.035], [2.872, 6.86, 5.763], [5.365, 10.351, 8.02], [4.695, 6.419, 9.554], [7.734, 9.245, 7.42], [3.752, 10.264, 10.441], [6.051, 6.814, 5.558], [3.258, 10.108, 12.912], [7.751, 3.126, 5.922], [6.269, 3.839, 11.837], [7.668, 3.249, 11.209], [8.543, 0.774, 11.771], [8.902, 3.61, 19.755], [1.903, 3.441, 7.007], [4.931, 7.813, 11.891], [0.908, 4.65, 6.484], [2.216, 8.012, 10.867], [3.454, 3.48, 11.022], [0.64, 10.018, 6.502], [0.274, 8.526, 6.011], [4.538, 0.976, 7.17], [0.273, 0.906, 9.735], [1.712, 7.989, 5.373], [7.031, 7.221, 10.325], [5.899, 3.486, 20.151], [2.189, 5.373, 22.099], [7.529, 3.388, 18.267], [10.162, 1.878, 21.893], [5.288, 1.258, 15.577], [2.19, 8.874, 22.102], [2.125, 10.078, 18.689], [5.307, 5.411, 19.818], [1.719, 4.43, 15.888], [7.316, 6.224, 16.837], [5.943, 7.253, 20.27], [3.655, 8.872, 23.5], [6.32, 0.129, 22.398], [7.435, 1.881, 22.1], [4.907, 5.379, 21.916], [6.32, 7.127, 22.398], [6.038, 1.895, 18.175], [4.95, 0.126, 23.872], [10.058, 9.45, 15.846], [7.765, 3.629, 23.916], [4.204, 8.495, 16.334], [3.626, -0.057, 20.115], [3.58, 5.362, 19.027], [7.432, 8.879, 22.103], [0.609, 3.047, 17.679], [3.655, 1.872, 23.5], [8.912, 1.878, 23.48], [10.204, 7.128, 23.847], [7.764, 0.13, 23.915], [10.16, 5.377, 21.893], [3.654, 5.373, 23.498], [4.907, 8.878, 21.916], [0.313, 1.888, 15.133], [10.226, 5.155, 19.874], [2.507, 7.122, 23.916], [5.36, 9.726, 17.793], [2.507, 3.623, 23.916], [4.95, 7.124, 23.873], [1.075, 0.123, 22.381], [5.411, 0.896, 12.252], [9.487, 0.764, 16.398], [1.075, 3.622, 22.378], [0.877, 0.361, 20.147], [2.507, 0.122, 23.921], [10.438, 1.996, 19.397], [8.912, 5.376, 23.48], [2.198, 6.716, 18.575], [6.985, 5.368, 18.67], [10.205, 3.624, 23.848], [7.583, -0.024, 16.358], [10.202, 0.127, 23.848], [4.95, 3.626, 23.874], [0.699, 0.698, 17.648], [4.908, 1.879, 21.917], [8.799, 1.675, 18.136], [3.384, 8.315, 18.878], [5.079, 9.042, 19.795], [1.023, 6.762, 20.241], [2.19, 1.871, 22.102], [2.51, 5.978, 14.911], [1.074, 7.124, 22.378], [8.911, 8.877, 23.48], [4.725, 1.659, 19.816], [7.434, 5.378, 22.101], [6.328, 4.155, 16.491], [0.88, 8.394, 17.926], [7.765, 7.127, 23.915], [6.32, 3.628, 22.399], [10.16, 8.877, 21.893], [0.932, 3.671, 20.237], [2.959, 10.053, 16.772], [5.426, 9.182, 14.5], [8.925, 7.394, 16.984], [4.259, 8.708, 13.244], [4.272, 5.061, 14.647], [7.166, 5.877, 14.778], [2.995, 6.893, 16.66], [3.335, 7.819, 14.401], [8.869, 4.512, 17.133], [9.559, 6.46, 14.003], [2.309, 1.955, 16.562], [5.718, 7.306, 16.934], [6.097, 0.595, 17.0], [0.578, 6.985, 15.626], [0.136, 4.471, 16.733], [6.58, 0.59, 14.038], [6.252, 3.454, 13.437], [9.114, 6.07, 11.862], [9.898, 4.416, 14.839], [6.134, 0.199, 20.257], [3.028, 2.044, 11.668], [5.931, 4.575, 14.822], [3.107, 1.764, 18.56], [1.429, 6.033, 11.163]]}, "run_times": ["melt and quench of 2 cells with the learned potential PET-MAD, 64 runs (166 atoms): 2,166 to 7,622 s each on 4 vCPUs (AMD EPYC, Intel Xeon).", "r²SCAN relaxation, 128 runs (166 atoms): 136 to 1,329 s each on 16 vCPUs (AMD EPYC, Intel Xeon).", "HSE06 single point, 4 runs (166 atoms): 404 to 640 s each on 16 vCPUs (AMD EPYC, Intel Xeon)."]}